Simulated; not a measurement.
{"formula": "URhSn", "space_group": "P-62m", "property": "surface energy and work function", "of": {"face": "(1 1 -2 1)", "terminations": ["RhSn, with U at 0.46 Å beneath it as cut", "2 Rh, with 2 U at 0.23 Å beneath it as cut"]}, "method": {"name": "r²SCAN on a slab", "program": "dft", "known_error": "In our r²SCAN tests on four faces of Fe and Ni, work functions were 0.25 to 1.0 eV too low, and Fe's mean surface energy matched measurement; other magnets' are untested."}, "notes": ["The slab was started in the crystal's magnetic order, and no other was tried at the face.", "Its f electrons can settle in other orbitals than the crystal's, which isn't checked directly. In our tests that moved a metal's surface energy by about 0.1 J/m², and made an oxide's far too high.", "The surface stress is rough: in our test on one face of a metal, it went from 0.8 to 1.9 N/m with the mesh and the thickness.", "The moments are sizes, for each element's outermost atoms, however deep those lie. Each is within a sphere whose radius is about 0.4 of its atom's shortest bond, so a change in that bond at the face changes the value by that alone.", "The cut breaks 12.8 U–Sn (3.19 to 3.37 Å), 10.0 U–Rh (3.01 to 3.08 Å), 7.1 Rh–Sn (2.76 to 2.82 Å) and 2.8 Sn–Sn (3.22 Å) bonds per nm², for the two new faces together.", "The slab's two sides differ, so its energy and stress are their means, and any pair of numbers is in the order of the terminations.", "The slab is bare and stoichiometric. A learned potential (PET-OMat) chose its cut and starting positions, from which r²SCAN relaxed it, with its middle held. A reconstruction may have been missed, and no other thickness was tried.", "The values leave out spin–orbit coupling.", "The remaining notes are on the crystal's structure and ground state.", "A partly filled 5f shell has several states in r²SCAN, and a calculation can end in one that is up to 0.1 eV per atom above the lowest, with another gap and another ranking of the magnetic orders. In our tests, r²SCAN's volumes for metals with moments on uranium ran from 4% too small to 7% too large.", "DFT can miss strong correlation in the 5f bands of uranium, so the real states at the Fermi level may be quite different.", "r²SCAN can give a metal moments that are too large, or that the real one lacks, and can choose the wrong order."], "caution": "Some of these results are doubtful; see the notes after them.", "values": {"mean_surface_energy_J_per_m2": 1.15, "work_function_eV": [3.97, 3.35], "mean_tensile_surface_stress_averaged_over_directions_N_per_m": 1.3, "outer_atoms_move_out_from_slab_middle_A": [{"Rh": -0.2, "Sn": 0.06}, {"Rh": -0.45}], "moment_within_spheres_of_topmost_atoms_μB": [{"U": 2.51}, {"U": 2.43}], "their_moment_within_spheres_in_the_crystal_μB": [{"U": 2.24}, {"U": 2.31}]}, "structure": {"cell": {"a": 7.388, "c": 4.072}, "sites": [["U", "3f", 0.4153, 0, 0], ["Rh", "1a", 0, 0, 0], ["Rh", "2d", "1/3", "2/3", 0.5], ["Sn", "3g", 0.7487, 0, 0.5]], "relaxed_in": "r²SCAN", "starting_structure": "a calculated one from the Materials Project", "slab": {"atoms": 36, "thickness_A": 11.0, "surface_cell": {"a": 8.43, "b": 8.43, "gamma": 81.5}}}, "ground_state": {"method": "r²SCAN", "program": "dft", "energy_above_hull_meV_per_atom": 0, "magnetic_order": "antiferromagnetic", "kind_of_order_is_decided_in_this_method": false}, "notes_on_the_results": {"notes": ["Those differ slightly, which adds to the error of any difference between the runs, and can by itself fail a check.", "The remaining notes are on the crystal's structure and ground state.", "Learned potentials relaxed some other structures of this formula and put them higher, and DFT didn't calculate them, so one may still be lower.", "The ground state's moments on uranium are the spins alone, without the orbital moments that spin–orbit coupling brings. The real moments on uranium, and their order, may be quite different, and in many such metals they vanish.", "The magnetic order is undecided, since the lowest states are too close to rank with confidence.", "In its magnetic order, a distortion strains the crystal by up to 0.2%, which is averaged out in the structure that is given."]}, "run_times": {"this_property": ["The learned potential PET-OMat, first guess at the structure, which DFT may not use (18 atoms): 13 s on 4 vCPUs (Intel Xeon).", "The learned potential PET-OMat, screening and relaxations of candidate slabs, 3 runs (at most 96 atoms): from 54 s (1 face) to 3.4 min (9 faces) on 16 vCPUs (AMD EPYC), summing to 6.1 min.", "r²SCAN relaxation in a fixed cell, 2 runs (36 atoms, 25 k-points, spin-polarised, cell with vacuum, 7 steps): 7.5 to 11 min each on 16 vCPUs (AMD EPYC).", "r²SCAN single point, 4 runs (spin-polarised): from 4.4 min to 11 min (both of those: 36 atoms, 49 k-points, cell with vacuum) on 16 vCPUs (AMD EPYC), summing to 32 min.", "r²SCAN relaxation in a fixed cell, with its SCF unconverged, 3 runs (spin-polarised, cell with vacuum): from 21 min (36 atoms, 25 k-points) to 3.9 h (54 atoms, 15 k-points, 3 steps) on 16 vCPUs (AMD EPYC), summing to 6.4 h.", "r²SCAN relaxation in a fixed cell (36 atoms, 25 k-points, spin-polarised, cell with vacuum, 11 steps): 3.7 h on 32 vCPUs (AMD EPYC).", "r²SCAN single point, with its SCF unconverged (36 atoms, 49 k-points, spin-polarised, cell with vacuum): 48 min on 16 vCPUs (AMD EPYC).", "r²SCAN single point (36 atoms, 49 k-points, spin-polarised, cell with vacuum): 69 min on 32 vCPUs (Intel Xeon).", "r²SCAN relaxation in a fixed cell, out of memory (54 atoms, 15 k-points, spin-polarised, cell with vacuum): 6 s on 32 vCPUs (AMD EPYC).", "Together these used 287 vCPU-hours.", "These runs were for 4 cuts of its faces together."]}}